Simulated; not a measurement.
{"formula": "Mg2Ni5GeB2", "space_group": "P4/mbm", "property": "Bader charges", "method": {"name": "r²SCAN, with Bader's analysis of the density", "program": "our DFT code", "known_error": "In our tests on over 100 crystals, our DFT code's and VASP's mean charges of an element differed by 0.01 e in the median, and by about 0.3 e at most, in perchlorates, where our DFT code's match a calculation with all the electrons."}, "notes": ["A Bader charge is not an oxidation state: in a salt it's usually smaller, and in an alloy it also counts how the atoms share the space.", "Our own script averages the atoms' charges, and gives any maximum of the density on a bond between two like atoms of a non-metal or metalloid to those atoms.", "Electrons between the atoms, as in an electride, count as an atom's unless the density has a maximum there."], "values": {"mean_charges_e": {"Mg": 1.63, "Ni": -0.42, "Ge": -0.18, "B": -0.48}, "mean_basin_volumes_Å3": {"Mg": 5.1, "Ni": 13.2, "Ge": 15.2, "B": 8.8}}, "structure": {"cell": {"a": 8.64, "c": 2.924}, "sites": [["Mg", "4g", 0.1763, 0.6763, 0], ["Ni", "2c", 0, 0.5, 0.5], ["Ni", "8j", 0.0687, 0.2214, 0.5], ["Ge", "2a", 0, 0, 0], ["B", "4g", 0.3798, 0.8798, 0]], "relaxed_in": "r²SCAN", "starting_structure": "a calculated one from the Alexandria database"}, "ground_state": {"method": "r²SCAN", "program": "our DFT code", "energy_above_hull_meV_per_atom": 45, "magnetic_order": "none"}, "run_times": {"this_property": ["Our DFT code, r²SCAN single point with Bader charges (20 atoms, 384 k-points): 94 s on 4 vCPUs (Intel Xeon)."]}}